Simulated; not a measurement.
{"formula": "Sr4BiAsO", "space_group": "I4mm", "property": "surface energy and band edges", "of": {"face": "(1 0 1)", "terminations": ["Sr, with As at 0.85 Å beneath it as cut", "SrO, with Sr at 0.71 Å beneath it as cut"]}, "method": {"name": "r²SCAN+rVV10 on a slab, with HSE06 for the band edges that are marked so", "program": "dft", "known_error": "We haven't tested such a face's values against measurement."}, "notes": ["The cut breaks 6.8 Sr–As (3.28 to 3.50 Å), 6.8 Sr–Bi (3.50 to 3.55 Å) and 2.3 Sr–O (2.46 Å) bonds per nm², for the two new faces together.", "The slab's two sides differ, so its energy and stress are their means, and any pair of numbers is in the order of the terminations.", "The slab is bare and stoichiometric. A learned potential (PET-OMat) chose its cut and starting positions, from which r²SCAN+rVV10 relaxed it, with its middle held. A reconstruction may have been missed.", "The remaining notes are on the crystal's structure and ground state.", "Without spin–orbit coupling, the gap in r²SCAN+rVV10 of a compound of Pb, Bi or Po can be far wider than the real one, as it is in PbTe and Bi₂Te₃.", "With spin–orbit coupling a gap in r²SCAN+rVV10 is usually too narrow, so it needn't be nearer the real one than the gap without."], "caution": "Some of these results are doubtful; see the notes after them.", "values": {"mean_surface_energy_J_per_m2": 0.75, "ionisation_energy_eV": null, "electron_affinity_eV": null, "mean_tensile_surface_stress_averaged_over_directions_N_per_m": 0.4, "outer_atoms_move_out_from_slab_middle_A": [{"Sr": -0.42}, {"O": -0.1, "Sr": 0.04}]}, "structure": {"cell": {"a": 4.888, "c": 17.271}, "sites": [["Sr", "2a", 0, 0, 0], ["Sr", "2a", 0, 0, 0.3514], ["Sr", "4b", 0, 0.5, 0.1586], ["Bi", "2a", 0, 0, 0.8036], ["As", "2a", 0, 0, 0.5315], ["O", "2a", 0, 0, 0.143]], "relaxed_in": "r²SCAN+rVV10", "starting_structure": "a calculated one, made by putting other elements into a structure from the Materials Project or the Crystallography Open Database and relaxing it with the learned potential PET-OMat", "slab": {"atoms": 35, "thickness_A": 23.5, "surface_cell": {"a": 4.89, "b": 9.3, "gamma": 105.2}}}, "ground_state": {"method": "r²SCAN+rVV10", "program": "dft", "energy_above_hull_meV_per_atom": 0, "magnetic_order": "none"}, "notes_on_the_results": {"notes": ["Those differ slightly, which adds to the error of any difference between the runs, and can by itself fail a check.", "Once relaxed, the slab seems to have an electric field inside, which tilts its levels from one face to the other. So its levels are unreliable, and aren't given as values.", "The values leave out spin–orbit coupling, which takes the crystal's gap from 1.42 to 1.03 eV, and can move both band edges."]}, "run_times": {"this_property": ["The learned potential PET-OMat, first guess at the structure, which DFT may not use (7 atoms): 7 s on 4 vCPUs (AMD EPYC).", "The learned potential PET-OMat, screening and relaxations of candidate slabs, 4 runs (at most 128 atoms): from 39 s (1 face) to 3.3 min (13 faces) on 16 vCPUs, summing to 5.5 min.", "r²SCAN+rVV10 single point (21 atoms, 25 k-points, cell with vacuum): 86 s on 4 vCPUs (AMD EPYC).", "r²SCAN+rVV10 single point (21 atoms, 144 k-points, cell with vacuum): 89 s on 16 vCPUs (AMD EPYC).", "r²SCAN+rVV10 single point, 8 runs: from 8 s (7 atoms, 63 k-points) to 37 s (21 atoms, 8 k-points, cell with vacuum) on 4 vCPUs (AMD EPYC), summing to 2.9 min.", "r²SCAN+rVV10 single point, 14 runs: from 20 s (28 atoms, 9 k-points, cell with vacuum) to 8.0 min (84 atoms, 30 k-points, cell with vacuum) on 16 vCPUs (AMD EPYC), summing to 21 min.", "r²SCAN+rVV10 relaxation in a fixed cell, 4 runs (cell with vacuum): from 23 s (28 atoms, 6 k-points, 5 steps) to 79 s (35 atoms, 15 k-points, 6 steps) on 16 vCPUs (AMD EPYC), summing to 2.8 min.", "r²SCAN+rVV10 single point with band energies, 2 runs (cell with vacuum): 56 s (42 atoms, 9 k-points, bands at 17 k-points) and 2.1 min (35 atoms, 36 k-points, bands at 18 k-points) on 16 vCPUs.", "r²SCAN+rVV10 single point with band energies, 2 runs (7 atoms, bands at 1 k-point): 13 s (75 k-points) and 14 s (64 k-points) on 4 vCPUs (Intel Xeon).", "HSE06 single point, 3 runs: from 13 s (7 atoms, 64 k-points) to 55 s (21 atoms, 8 k-points, cell with vacuum) on 16 vCPUs (AMD EPYC), summing to 1.9 min.", "Together these used 9.8 vCPU-hours.", "These runs were for 5 cuts of its faces together."]}}